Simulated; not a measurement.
{"formula": "RbMnTc2O8", "space_group": "P-3", "property": "relaxed structure and formation energy", "method": {"name": "r²SCAN", "program": "dft", "known_error": "On oxides and halides in our tests, it missed measured formation enthalpies by 0.07 eV per atom and volumes by 1% on average. Its competing phases and elements may have used any of our builds. Put on one zero, their energies agreed within 0.13 meV per atom in nine of ten, but about one magnetic run in fifty ended in another state."}, "notes": ["A learned potential took the relaxation's first steps, and DFT finished it. No distortion of lower symmetry was looked for, except any that an order of spins or orbitals brings, so the crystal may be unstable against one.", "The hull is built from a list of measured and predicted phases of these elements, in the same method. Most of those were relaxed by a learned potential and then loosely by DFT, which in a few left the potential's cell as it was.", "In our tests the cohesive energies of 22 transition metals missed by 0.4 eV per atom on average, and a compound carries its elements' errors in proportion.", "The density takes Tc's mass number as 98.", "The states at the Fermi level are averaged over about 0.1 eV.", "A label such as O1 counts that element's sites, in the structure's order.", "Our list of phases has no other structure of this formula, so none was compared.", "Technetium has no stable isotope, so this crystal is radioactive.", "Without a U, r²SCAN can turn an insulating oxide or halide with moments into a metal.", "r²SCAN can give a metal moments that are too large, or that the real one lacks, and can choose the wrong order."], "caution": "Some of these results are doubtful; see the notes after them.", "values": {"formation_energy_eV_per_atom": -1.735, "energy_above_hull_meV_per_atom": 108, "cohesive_energy_eV_per_atom": 5.0, "band_gap_eV": 0.0, "states_at_fermi_level_per_eV_per_atom": 0.46, "unenhanced_sommerfeld_coefficient_mJ_per_K2_per_mol_of_atoms": 1.08, "density_g_per_cm3": 3.75, "volume_Å3_per_atom": 17.15, "magnetic_order": "ferromagnetic", "kind_of_order_is_decided_in_this_method": true, "net_moment_μB_per_formula_unit": 4.0, "dimensions_of_bonding": 3, "is_polar": false, "nearest_neighbours_Å": {"Tc–O": 1.72, "Mn–O": 2.07, "Rb–O": 3.08}, "neighbours": {"Rb": "12 O (6 at 3.08 and 6 at 3.23 Å) [distorted RbO₁₂ cuboctahedron]", "Mn": "6 O at 2.07 Å [MnO₆ octahedron]", "Tc": "4 O (1 at 1.72 and 3 at 1.75 Å) [TcO₄ tetrahedron]", "O1": "1 Tc at 1.72 Å and 3 Rb at 3.23 Å", "O2": "1 Tc at 1.75 Å, 1 Mn at 2.07 Å (Tc–O–Mn 150°) and 1 Rb at 3.08 Å"}, "shortest_distances_of_other_pairs_Å": {"Mn–Tc": 3.69, "Rb–Tc": 3.8, "Rb–Mn": 3.82}, "lowest_mixture_of_other_formulas": [{"formula": "RbTcO4", "space_group": "I4_1/a", "share_of_atoms": 0.5, "formation_energy_eV_per_atom": -1.848, "structure_is_from": "the Materials Project"}, {"formula": "MnO2", "space_group": "P4_2/mnm", "share_of_atoms": 0.25, "formation_energy_eV_per_atom": -2.008, "structure_is_from": "the Materials Project"}, {"formula": "TcO2", "space_group": "P2_1/c", "share_of_atoms": 0.25, "formation_energy_eV_per_atom": -1.667, "structure_is_from": "the Materials Project"}], "energy_above_that_mixture_meV_per_atom": 108}, "structure": {"cell": {"a": 5.574, "c": 7.65}, "sites": [["Rb", "1a", 0, 0, 0], ["Mn", "1b", 0, 0, 0.5], ["Tc", "2d", "1/3", "2/3", 0.265], ["O", "2d", "1/3", "2/3", 0.0402], ["O", "6g", 0.0945, 0.3338, 0.3385]], "relaxed_in": "r²SCAN", "before_relaxation": {"source": "a calculated one from the Alexandria database", "space_group": "P-3", "cell": {"a": 5.85, "c": 7.811}, "sites": [["Rb", "1a", 0, 0, 0], ["Mn", "1b", 0, 0, 0.5], ["Tc", "2d", "1/3", "2/3", 0.2606], ["O", "2d", "1/3", "2/3", 0.0372], ["O", "6g", 0.1589, 0.3358, 0.3333]]}}, "notes_on_the_results": {"notes": ["Through its 6 O, Mn shares corners with 6 Tc. Through its 4 O, Tc shares corners with 3 Mn. That count leaves out Rb.", "The formation energy is relative to bcc Rb, antiferromagnetic δ-Mn (lower in r²SCAN than its usual form), hcp Tc and O₂ molecules.", "The Mn ions lie on a symmetry axis and, by a rough count from the net moment, may have their d level partly filled. Uniform strains that split it led to no clearly lower state, but no run started from a Jahn–Teller distortion that alternates from ion to ion. So r²SCAN could have missed a gap that needs such a distortion, or an order of the orbitals or charges.", "Its Fermi level lies about 0.2 eV above a gap of about 0.8 eV, with 1 electron between them for every 12 atoms."]}, "run_times": {"relaxation_and_ground_state": ["The learned potential PET-OMat, first guess at the structure, which DFT may not use (12 atoms): 8 s on 4 vCPUs (AMD EPYC).", "r²SCAN single point, 7 runs (12 atoms, spin-polarised): from 7 s (81 k-points, light settings) to 24 s (144 k-points, light settings) on 4 vCPUs (AMD EPYC), summing to 93 s.", "r²SCAN single point, 13 runs (spin-polarised): from 4 s (12 atoms, 72 k-points, light settings) to 26 s (24 atoms, 72 k-points, light settings) on 16 vCPUs, summing to 2.2 min.", "r²SCAN relaxation, 3 runs (12 atoms, spin-polarised): from 35 s (486 k-points, 2 steps) to 57 s (210 k-points, 9 steps) on 16 vCPUs, summing to 2.4 min.", "r²SCAN single point with band energies, 2 runs (12 atoms, 486 k-points, spin-polarised): 13 s (bands at 199 k-points) and 15 s (bands at 30 k-points) on 16 vCPUs (AMD EPYC).", "Together these used 88 vCPU-minutes."]}}